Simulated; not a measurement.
{"formula": "BaMgCdBr6", "space_group": "P-31c", "property": "relaxed structure and formation energy", "method": {"name": "r²SCAN+rVV10", "program": "dft"}, "notes": ["A learned potential took the relaxation's first steps, and DFT finished it. No distortion of lower symmetry was looked for, except any that an order of spins or orbitals brings, so the crystal may be unstable against one.", "The hull is built from a list of measured and predicted phases of these elements, in the same method. Most of those were relaxed by a learned potential and then loosely by DFT, which in a few left the potential's cell as it was.", "The formation energy is relative to bcc Ba, hcp Mg, hcp Cd and solid Br₂.", "Our list of phases has no other structure of this formula, so none was compared.", "The gap of a halide in r²SCAN+rVV10 is typically 25 to 35% too narrow, by our tests."], "structure": {"cell": {"a": 7.041, "c": 13.72}, "sites": [["Ba", "2b", 0, 0, 0], ["Mg", "2c", "1/3", "2/3", 0.25], ["Cd", "2d", "2/3", "1/3", 0.25], ["Br", "12i", 0.0101, 0.3754, 0.1362]], "relaxed_in": "r²SCAN+rVV10", "before_relaxation": {"source": "a calculated one from the Alexandria database", "space_group": "P-31c", "cell": {"a": 7.149, "c": 14.036}, "sites": [["Ba", "2b", 0, 0, 0], ["Mg", "2c", "1/3", "2/3", 0.25], ["Cd", "2d", "2/3", "1/3", 0.25], ["Br", "12i", 0.0113, 0.3752, 0.1377]]}}, "values": {"formation_energy_eV_per_atom": -1.712, "energy_above_hull_meV_per_atom": 60, "cohesive_energy_eV_per_atom": 3.3, "band_gap_eV": 4.15, "gap_is_direct": true, "least_direct_gap_eV": 4.15, "density_g_per_cm3": 4.25, "volume_Å3_per_atom": 32.73, "magnetic_order": "none", "dimensions_of_bonding": 3, "is_polar": false, "nearest_neighbours_Å": {"Mg–Br": 2.68, "Cd–Br": 2.77, "Ba–Br": 3.21}, "neighbours": {"Ba": "6 Br at 3.21 Å [BaBr₆ octahedron]", "Mg": "6 Br at 2.68 Å [MgBr₆ octahedron, angles 85 to 97°]", "Cd": "6 Br at 2.77 Å [CdBr₆ octahedron, angles 82 to 97°]", "Br": "1 Mg at 2.68 Å, 1 Cd at 2.77 Å and 1 Ba at 3.21 Å"}, "lowest_mixture_of_other_formulas": [{"formula": "BaBr2", "space_group": "Pnma", "share_of_atoms": 0.333, "formation_energy_eV_per_atom": -2.556, "structure_is_from": "the Materials Project"}, {"formula": "CdBr2", "space_group": "P6_3mc", "share_of_atoms": 0.333, "formation_energy_eV_per_atom": -1.048, "structure_is_from": "the Materials Project"}, {"formula": "MgBr2", "space_group": "P-3m1", "share_of_atoms": 0.333, "formation_energy_eV_per_atom": -1.71, "structure_is_from": "the Materials Project"}], "energy_above_that_mixture_meV_per_atom": 60}, "notes_on_the_results": {"notes": ["Through its 6 Br, Ba shares corners with 6 Mg and 6 Cd. Through its 6 Br, Mg shares edges with 3 Cd, and corners with 6 Ba. Through its 6 Br, Cd shares edges with 3 Mg, and corners with 6 Ba.", "No moments survive from a start with parallel spins.", "The band gap is direct, at Γ."], "on_the_method": {"known_error": "On compounds with a large volume per atom in our tests, it missed measured formation enthalpies by 0.06 eV per atom and volumes by 1.7% on average. Its competing phases and elements may have used any of our builds. Put on one zero, their energies agreed within 0.13 meV per atom in nine of ten, but about one magnetic run in fifty ended in another state."}}, "run_times": {"relaxation_and_ground_state": ["The learned potential PET-MAD, first guess at the structure, which DFT may not use (18 atoms): 15 s on 4 vCPUs (Intel Xeon).", "r²SCAN+rVV10 single point, 2 runs (18 atoms): 5 s (75 k-points) and 12 s (32 k-points, spin-polarised) on 16 vCPUs.", "r²SCAN+rVV10 relaxation (18 atoms, 32 k-points, 5 steps): 9 s on 16 vCPUs (Intel Xeon).", "r²SCAN+rVV10 single point with band energies (18 atoms, 32 k-points, bands at 28 k-points): 15 s on 16 vCPUs (Intel Xeon).", "r²SCAN+rVV10 single point with band energies (18 atoms, 32 k-points, bands at 3 k-points): 19 s on 4 vCPUs (Intel Xeon).", "Together these used 13 vCPU-minutes."]}}